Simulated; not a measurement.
{"formula": "CuFe2Rh3S8", "space_group": "R3m", "property": "Bader charges", "method": {"name": "r²SCAN, with Bader's analysis of the density", "program": "our DFT code", "known_error": "In our tests on over 100 crystals, our DFT code's and VASP's mean charges of an element differed by 0.01 e in the median, and by about 0.3 e at most, in perchlorates, where our DFT code's match a calculation with all the electrons."}, "notes": ["Sites are numbered by element in the order of the structure's list, and are given only where an element's atoms differ by 0.05 e or more.", "A Bader charge is not an oxidation state: in a salt it's usually smaller, and in an alloy it also counts how the atoms share the space.", "Our own script averages the atoms' charges, and gives any maximum of the density on a bond between two like atoms of a non-metal or metalloid to those atoms.", "The remaining notes are on the crystal's structure and ground state.", "r²SCAN's large moments can open a gap in a chalcogenide or pnictide of Fe, Co or Ni that is really a metal, as FeSe is, though a real gap may also be over twice as wide.", "r²SCAN can choose the wrong magnetic order, or give one to a crystal that really has none."], "caution": "The crystal's structure or ground state is in some doubt; see the notes after the results.", "structure": {"cell": {"a": 7.048, "c": 16.638}, "sites": [["Cu", "3a", 0, 0, 0], ["Fe", "3a", 0, 0, 0.2424], ["Fe", "3a", 0, 0, 0.6398], ["Rh", "9b", 0.168, 0.832, 0.4563], ["S", "3a", 0, 0, 0.3821], ["S", "3a", 0, 0, 0.8636], ["S", "9b", 0.1601, 0.8399, 0.7129], ["S", "9b", 0.1785, 0.8215, 0.205]], "relaxed_in": "r²SCAN", "starting_structure": "a calculated one from the Alexandria database"}, "values": {"mean_charges_e": {"Cu": 0.6, "Fe": 1.19, "Rh": 0.63, "S": -0.61}, "charges_of_unlike_sites_e": {"Fe1": 1.14, "Fe2": 1.24, "S1": -0.59, "S2": -0.47, "S3": -0.6, "S4": -0.67}, "mean_basin_volumes_Å3": {"Cu": 13.6, "Fe": 11.2, "Rh": 13.8, "S": 20.1}}, "ground_state": {"method": "r²SCAN", "program": "our DFT code", "energy_above_hull_meV_per_atom": 11, "magnetic_order": "ferrimagnetic"}, "notes_on_the_results": {"notes": ["The remaining notes are on the crystal's structure and ground state.", "The crystal's relaxation moved far from the starting structure."]}, "run_times": {"this_property": ["Our DFT code, r²SCAN single point with Bader charges (14 atoms, 196 k-points, spin-polarised): 35 s on 16 vCPUs (AMD EPYC)."]}}